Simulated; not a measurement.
{"formula": "CuNiCoSe4", "space_group": "Imma", "property": "band gap", "method": {"name": "HSE06, without phonons or spin–orbit coupling", "program": "dft", "known_error": "In our tests HSE06 left no gap in two magnets that are measured to have one of about 1 eV or more."}, "notes": ["The calculation keeps the crystal's symmetry, so it could miss a gap that needs orbitals or charges to order, or atoms to pair.", "The remaining notes are on the crystal's structure and ground state.", "Without a U, r²SCAN can turn an insulating sulfide or selenide with moments into a metal, as r²SCAN did GaV₄S₈ in our tests, though most such metals had no gap in HSE06 either."], "caution": "The crystal's structure or ground state is in some doubt; see the notes after the results.", "values": {"band_gap_eV": 0.0, "sizes_of_the_largest_moments_within_atomic_spheres_μB": {"Ni": 0.82}}, "structure": {"cell": {"a": 7.039, "b": 7.138, "c": 9.982}, "sites": [["Cu", "4e", 0, 0.25, 0.6275], ["Ni", "4a", 0, 0, 0], ["Co", "4c", 0.25, 0.25, 0.25], ["Se", "8h", 0, 0.0265, 0.2401], ["Se", "8i", 0.2283, 0.25, 0.013]], "relaxed_in": "r²SCAN", "starting_structure": "a guess, made by putting other elements into another crystal's structure, and relaxing or resizing it with learned potentials"}, "ground_state": {"method": "r²SCAN", "program": "dft", "energy_above_hull_meV_per_atom": 0, "band_gap_eV": 0.0, "magnetic_order": "ferromagnetic"}, "notes_on_the_results": {"notes": ["Neither spin has a gap at the Fermi level in HSE06.", "The remaining notes are on the crystal's structure and ground state.", "DFT often gives a metal weak moments that the real one lacks, so this one's may not be real."]}, "run_times": {"this_property": ["HSE06 single point with band energies, 2 runs (14 atoms, 4×4×4 k-mesh, bands at 4 k-points, spin-polarised): 1.9 to 2.3 min each on 16 vCPUs (AMD EPYC).", "PBEsol+U single point, 6 runs (14 atoms, 2×2×2 k-mesh, spin-polarised): 10 to 15 s each on 4 vCPUs (AMD EPYC), summing to 72 s.", "PBEsol+U search for the lowest filling of the orbitals (14 atoms, 2×2×2 k-mesh, spin-polarised, light settings): 1.9 min on 4 vCPUs (AMD EPYC).", "Together these used 79 vCPU-minutes."]}}